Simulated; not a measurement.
{"formula": "Zr3Sn", "space_group": "Pmmn", "property": "plasma frequency and Fermi velocity", "method": {"name": "r²SCAN", "program": "The DFT code and BoltzTraP2 26.3.1", "known_error": "In our tests on 28 metals, its plasma frequencies missed the measured ones by 13% in the median and were mostly too high, most of all in the magnets Fe and FeSn, at 1.7 and 2.6 times the measured."}, "notes": ["BoltzTraP2 interpolated the bands from 1296 irreducible k-points. The sums over the Fermi surface are at 300 K, without spin–orbit coupling. The plasma frequency is Drude's, unscreened. All electrons are taken to have one mean free path λ, which isn't calculated. Correlations that make electrons heavier are left out."], "caution": "The crystal's structure or ground state is in some doubt; see the notes after the results.", "structure": {"origin_choice": 2, "cell": {"a": 5.14, "b": 6.106, "c": 5.715}, "sites": [["Zr", "2a", 0.25, 0.25, 0.1341], ["Zr", "4e", 0.25, 0.0008, 0.6478], ["Sn", "2b", 0.25, 0.75, 0.1643]], "relaxed_in": "r²SCAN", "starting_structure": "a calculated one from the Alexandria database"}, "values": {"plasma_frequency_eV": 2.81, "rms_fermi_velocity_1e5_m_per_s": 3.02, "resistivity_times_mean_free_path_1e-16_ohm_m2": 20.3, "lowest_plasma_frequency_eV": 2.64, "highest_plasma_frequency_eV": 3.1, "resistivity_times_mean_free_path_along_best_axis_1e-16_ohm_m2": 17.6, "resistivity_times_mean_free_path_along_worst_axis_1e-16_ohm_m2": 22.1}, "ground_state": {"method": "r²SCAN", "program": "dft", "energy_above_hull_meV_per_atom": 46, "magnetic_order": "none"}, "notes_on_the_results": {"notes": ["The plasma frequency is 3.10 eV along b, 2.66 along c and 2.64 along a, with a root mean square of 2.81. On their own k-mesh, these sums have 0.74 states per eV and atom at the Fermi level.", "The resistivity times λ is 17.6 × 10⁻¹⁶ Ω m² along b, 21.7 along c and 22.1 along a, with a harmonic mean of 20.3.", "The remaining notes are on the crystal's structure and ground state.", "Another structure of this formula, one from the Materials Project in space group Pm-3n, lies 21 meV per atom below the crystal."]}, "run_times": {"this_property": ["r²SCAN single point with band energies (8 atoms, 240 k-points, bands at 84 k-points): 34 s on 4 vCPUs (Intel Xeon).", "r²SCAN single point with band energies, 6 runs (8 atoms, 240 k-points): from 6 s (bands at 205 k-points) to 34 s (bands at 1,296 k-points) on 16 vCPUs, summing to 1.9 min.", "BoltzTraP2, band interpolation and Boltzmann transport, 4 runs (8 atoms, 7 bands): from 2 s (84 irreducible k-points) to 8 s (1,296 irreducible k-points) on 4 vCPUs (AMD EPYC), summing to 17 s.", "Together these used 33 vCPU-minutes."]}}